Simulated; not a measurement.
{"formula": "C10H5ClO3", "space_group": "P-1", "property": "spin–orbit splittings at the band edges", "method": {"name": "r²SCAN with spin–orbit coupling", "program": "dft", "known_error": "In our tests on 11 semiconductors with no atom heavier than tellurium, r²SCAN's split-off energies were typically 5% under the measured ones (in Carrier and Wei, arXiv:cond-mat/0403409), while its gaps are usually too narrow, and its spin splittings have had only one test against measurement (Sakano et al., arXiv:1205.3005)."}, "notes": ["The bands, and so the gap, were made self-consistent with spin–orbit coupling, with no atom moved.", "The crystal has an inversion, which with time reversal keeps every level twofold, so no band's spins are split.", "Coordinates of k are in the reciprocal axes of the conventional cell.", "The remaining notes are on the crystal's structure and ground state.", "In a crystal of molecules, the gap in r²SCAN+rVV10 was typically 35 to 45% narrower than by G₀W₀ in our tests."], "structure": {"cell": {"a": 6.527, "b": 6.77, "c": 10.173, "alpha": 71.17, "beta": 85.38, "gamma": 69.55}, "sites": [["C", "2i", 0.0257, 0.1973, 0.3497], ["C", "2i", 0.0502, 0.2933, 0.6952], ["C", "2i", 0.0713, 0.2623, 0.8437], ["C", "2i", 0.0731, 0.7433, 0.9255], ["C", "2i", 0.1186, 0.7199, 0.07], ["C", "2i", 0.1411, 0.2046, 0.1203], ["C", "2i", 0.1928, 0.171, 0.2574], ["C", "2i", 0.1902, 0.7466, 0.6953], ["C", "2i", 0.2406, 0.7187, 0.8309], ["C", "2i", 0.2713, 0.2202, 0.8987], ["H", "2i", 0.0634, 0.1795, 0.4556], ["H", "2i", 0.1194, 0.6541, 0.3448], ["H", "2i", 0.3608, 0.1271, 0.2908], ["H", "2i", 0.4165, 0.2115, 0.8382], ["H", "2i", 0.4071, 0.6739, 0.8672], ["O", "2i", 0.2054, 0.2637, 0.6198], ["O", "2i", 0.3019, 0.6908, 0.1123], ["O", "2i", 0.3112, 0.1876, 0.0312], ["Cl", "2i", 0.3963, 0.7113, 0.5783]], "relaxed_in": "r²SCAN+rVV10", "starting_structure": "a measured one from the Crystallography Open Database"}, "values": {"r²SCAN_gap_without_the_coupling_eV": 2.78, "r²SCAN_gap_with_the_coupling_eV": 2.78, "valence_top_at": "zone-boundary point k = (0.5, 0, 0)", "conduction_bottom_at": "near k = (0.23, 0.29, 0.02)", "valence_spin_splitting_meV": 0, "valence_spin_splitting_coefficient_α_eV_Å": 0, "conduction_spin_splitting_meV": 0, "conduction_spin_splitting_coefficient_α_eV_Å": 0}, "ground_state": {"method": "r²SCAN+rVV10", "program": "dft", "energy_above_hull_meV_per_atom": 308, "magnetic_order": "none"}, "notes_on_the_results": {"notes": ["Without the coupling, neither edge is a threefold level that lies clear of the other bands, so no split-off energy is given."]}, "run_times": {"this_property": ["r²SCAN single point, 2 runs (38 atoms): 5 s (24 k-points) and 14 s (120 k-points) on 16 vCPUs (AMD EPYC).", "r²SCAN single point with band energies, 3 runs (38 atoms, 24 k-points): from 9 s (bands at 44 k-points) to 18 s (bands at 104 k-points) on 16 vCPUs (AMD EPYC), summing to 37 s.", "r²SCAN+SOC single point with band energies (38 atoms, 24 k-points, with a search for the band edges over many further k-points): 20 s on 16 vCPUs (AMD EPYC).", "Together these used 20 vCPU-minutes."]}}